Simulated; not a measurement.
{"step": "Mo(CO)3* → Mo(CO)2* + CO*", "face": "hexagonal MoSi₂(10-11)", "about": "Part of a network of reactions for the thermal atomic layer deposition of MoSi2 on itself. The slab was cut from the crystal at rev-vdW-DF2's lattice (a = 4.612, c = 6.600 Å), and is 6.8 Å thick, with its lowest 45% of atoms held and Si outermost. In rev-vdW-DF2 it had the lowest surface energy, by only 0.7%, of 24 endings of 6 low-index faces that aren't polar, each in its smallest cell, at chemical potentials midway between those of the film's equilibria with its two neighbouring solids. In rev-vdW-DF2's tests of this slab with Cl, CO and an adatom, a finer k-mesh than the energies' moved an energy of adsorption by up to 0.02 eV (1.5%), a wider cell (where the site was the same) by 0.02 eV (1.3%), and more held layers by 0.03 eV (2.0%), where the percentages are of those energies' mean size. The solid MoSi2 of a cycle's reactions is the usual form, against which this one's static energy is +0.028 eV an atom in rev-vdW-DF2. The film is taken to be this form of the crystal, though it may grow in another, or be amorphous.", "method": "Plane-wave PAW DFT in our DFT code. rev-vdW-DF2 made the structures and vibrations, from starts that learned potentials proposed, and r²SCAN+rVV10, optB88-vdW and RPBE are single points on those structures. optB88-vdW is close kin to rev-vdW-DF2, so their agreement shows little, and RPBE has no dispersion, so it binds large fragments too weakly. A star marks what is adsorbed. Each fragment is alone in its cell on a clean face, where a film that grows is crowded and rough. Energies are electronic, with no zero-point energy unless they say so. The slab is Mo18Si42, with its lowest 27 atoms held, in a cell of 1.07 nm² by 22.5 Å, with a dipole correction. Its k-mesh is 2×2 shifted for structures and 3×3 for energies, which are extrapolated from a Gaussian smearing of 0.2 eV. Each energy had a search for lower electronic states. rev-vdW-DF2's also tested for a magnet, and the other methods have spin only where it found one. Wavenumbers are with the slab held still, so by the reduced mass the stretch of a bond to one of its atoms is too low, by up to about half where that atom is much the lighter. Reactants and products are each at their lowest found, and apart, from runs that aren't among those timed here. Atoms count as bonded within 1.22 times the sum of their covalent radii plus 0.1 Å, and hollows of different stacking aren't told apart.", "search": "The learned potential PET-MAD began 18 scans and 40 guesses with the bonds half made, and refined the lowest, which it also tried at 24 other places. Another learned potential climbed from 32 copies of the lowest tops. DFT tried 1 of the lowest paths, and a lower one may exist. Moves between sites and conformers are taken to be faster than the step. One calculator jumped between all these structures, which is the likely cause of any warning on its trajectory's energy.", "known_errors": ["Against 15 barriers of small molecules on Ru, Rh, Ir and NiAl, derived from measurements (three are those of functionals that match molecular beams, one of them RPBE), the mean absolute error was 0.41 eV (46% of the mean size) in rev-vdW-DF2, 0.50 (55%) in r²SCAN+rVV10, 0.35 (39%) in optB88-vdW and 0.16 (18%) in RPBE. On average rev-vdW-DF2 put the 7 from the gas 0.56 eV (77%) too low, the 5 splittings on the surface 0.29 eV (31%) too low and the 3 recombinations 0.28 eV (22%) too high. In rev-vdW-DF2, 29 differences between them of over 0.2 eV (0.87 on average) were 58% off, and 86% had the right sign. So rev-vdW-DF2 missed our pass mark (0.2 eV and 25%, with differences under 50% off and 85% right in sign). RPBE met it. Trends between faces are barely tested. No measured case had a halogen, a precursor or a large ligand, or was on Mo or a silicide.", "In all 26 whole reactions that were checked against tabulated enthalpies (of metal halides, carbonyls and RuO₄), all four methods put the way from the gaseous precursor to the film too far uphill, by a mean 1.6 to 1.9 eV a molecule (47% to 57% of the mean size). Their spread doesn't show this error, and how it's shared among the steps is unknown.", "A random 162 steps were searched again on PET-MAD alone, about three times as hard and from another seed. In rev-vdW-DF2 its top was over 0.1 eV lower (about 14% of a typical barrier) in 24, and that much higher in 11. Only 10 of the lower ones were converged saddles that lead to the products, and those were at most 0.5 eV lower.", "As a test of the program alone, VASP made r²SCAN+rVV10 single points on the same structures for 1099 steps of smaller fragments without spin. Its barriers differed from our DFT code's by a mean 0.004 eV (0.6% of their mean size), and by at most 0.03."], "outcome": "On the lowest proposed path DFT found no saddle, and its products relaxed straight back to the reactants. The path may rise further, so the barrier is a lower bound for it. The top is no stationary point: DFT relaxed it with its reacting coordinates held where PET-MAD's path was highest, and with springs on any other bond within the adsorbate that was about to part.", "top_above_the_reactants_eV": {"r²SCAN+rVV10": 0.35, "optB88-vdW": 0.41, "RPBE": 0.46}, "reaction_energy_eV": {"rev-vdW-DF2": 0.47, "r²SCAN+rVV10": 0.45, "optB88-vdW": 0.5, "RPBE": 0.74, "range": "0.29 eV, 54% of their mean size (0.05 eV without RPBE)", "signs": "agree"}, "rates": {"about": "By transition-state theory, at kT/h over the highest in free energy of the top and the two sides, with no tunnelling, diffusion or count of equivalent paths. Where two fragments meet, a constant is per site, and is to be multiplied by both coverages. The adsorbate's atoms vibrate harmonically on a rigid slab, with imaginary modes and those under 50 cm⁻¹ raised to that, which understates the entropy of what is loosely bound.", "°C": [200, 300, 400], "forward": {"rev-vdW-DF2_zero_point_change_to_the_top_eV": -0.02, "rev-vdW-DF2_prefactor_over_the_top_at_300_°C_per_s": "1.4e+12", "log10_rate_constant_per_s": {"rev-vdW-DF2": [7.8, 8.8, 9.4], "r²SCAN+rVV10": [8.0, 8.9, 9.6], "optB88-vdW": [7.5, 8.5, 9.2], "RPBE": [4.9, 6.4, 7.4], "range": [3.1, 2.5, 2.2], "range_without_RPBE": [0.5, 0.4, 0.4]}}, "backward": "In every method its free energy only falls, so it's at the theory's ceiling of kT/h, about 1e13 per s."}, "in_rev-vdW-DF2": {"apart": {"Mo(CO)3*": "Mo to 1 Mo and 4 Si", "Mo(CO)2*": "Mo to 3 Mo and 3 Si", "CO*": "C to 1 Mo"}, "along_the_path": {"before": {"eV_against_the_top_on_the_structures_mesh": -0.05, "parting_Mo1–O7_Å": 2.45, "bonded": "Mo to 1 Mo and 4 Si; C to 1 Mo"}, "top": {"eV_against_the_top_on_the_structures_mesh": 0.0, "parting_Mo1–O7_Å": 3.25, "bonded": "Mo to 1 Mo and 4 Si; C to 1 Mo"}}, "at_the_top": {"bonds_to_the_slab_Å": {"Mo1–Si(s)": [2.48, 2.53, 2.56, 2.58], "Mo1–Mo(s)": [2.95], "C6–Mo(s)": [2.02]}, "own_bonds_Å": {"Mo1–C2": 2.01, "C2–O3": 1.16, "Mo1–C4": 2.03, "C4–O5": 1.16, "C6–O7": 1.17}, "bader_charge_e": -0.37, "bader_charges_e": {"Mo1": 0.69, "C2": 0.81, "O3": -1.11, "C4": 0.81, "O5": -1.1, "C6": 0.67, "O7": -1.14}, "work_function_eV": {"clean": 5.07, "with_it": 5.44}, "d_band_centre_of_the_bonded_atoms_when_clean_eV": -0.19, "largest_move_of_a_slab_atom_Å": 0.23, "wavenumbers_cm-1": "14 46 55 60 79 102 132 162 198 380 385 390 409 415 427 442 451 500 1843 1938 1973", "structure_Å": "Mo1 0.00 0.00 0.97; C2 1.20 -1.00 2.23; O3 1.87 -1.65 2.92; C4 -1.47 -0.26 2.34; O5 -2.31 -0.42 3.12; C6 -1.05 3.41 0.82; O7 -0.82 3.00 1.89; Mo(s) 0.21 1.23 -1.70; Si(s) 1.15 -1.15 -0.96; Si(s) -1.98 -0.01 -0.52; Si(s) -0.84 -2.26 0.09; Si(s) 2.16 1.07 0.06; Mo(s) -1.22 4.08 -1.08"}}, "notes": ["In rev-vdW-DF2, r²SCAN+rVV10, optB88-vdW, RPBE the top lies below the reactants or the products, so the barrier is only the rise to the higher of those."], "notes_on_the_results": {"doubts": ["Mo(CO)2* moves an atom of the slab by 1.42 Å, so it doesn't simply lie on the face as that was cut."]}, "run_times": ["a search for a fragment's poses with the learned potential PET-MAD (67 atoms): 553 s on 16 vCPUs (Intel Xeon).", "a search for a step's saddles with the learned potential PET-MAD (67 atoms): 1,296 s on 16 vCPUs (AMD EPYC).", "rev-vdW-DF2 search for a saddle and its ends in our DFT code, with the learned potential PET-MAD choosing the steps, 2 runs (67 atoms): 310 to 373 s each on 16 vCPUs (AMD EPYC).", "rev-vdW-DF2 relaxation of a slab in our DFT code (60 atoms): 35 s on 16 vCPUs (Intel Xeon).", "rev-vdW-DF2 single point on a slab in our DFT code, with a search for lower electronic states, 3 runs (60 to 67 atoms): 17 to 448 s each on 16 vCPUs (AMD EPYC, Intel Xeon).", "r²SCAN+rVV10 single point on a slab in our DFT code, with a search for lower electronic states, 2 runs (60 to 67 atoms): 61 to 79 s each on 16 vCPUs (AMD EPYC).", "optB88-vdW single point on a slab in our DFT code, with a search for lower electronic states, 2 runs (60 to 67 atoms): 101 to 117 s each on 16 vCPUs (Intel Xeon).", "RPBE single point on a slab in our DFT code, with a search for lower electronic states, 2 runs (60 to 67 atoms): 34 to 55 s each on 16 vCPUs (Intel Xeon).", "searches for saddles and their ends with a learned potential, and not DFT (67 atoms): 42 s on one shared H100.", "rev-vdW-DF2 force constants of an adsorbate by finite differences in our DFT code, 2 runs (67 atoms): 188 to 439 s each on 16 vCPUs (AMD EPYC, Intel Xeon)."]}